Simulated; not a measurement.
{"formula": "CsV2Cl8", "space_group": "C2/m", "property": "relaxed structure and formation energy", "method": {"name": "r²SCAN+U+rVV10 (U = 1 eV on V)", "program": "dft", "known_error": "On oxides and halides with a U in our tests, it missed measured formation enthalpies by 0.03 eV per atom and volumes by 2% on average. Its competing phases and elements may have used any of our builds. Put on one zero, their energies agreed within 0.13 meV per atom in nine of ten, but about one magnetic run in fifty ended in another state."}, "notes": ["A learned potential took the relaxation's first steps, and DFT finished it. No distortion of lower symmetry was looked for, except any that an order of spins or orbitals brings, so the crystal may be unstable against one.", "The hull is built from a list of measured and predicted phases of these elements, in the same method. Most of those were relaxed by a learned potential and then loosely by DFT, which in a few left the potential's cell as it was.", "The energies of the metals with a U, and of O₂, F₂ and Cl₂, each have a shift that is fitted to measured formation enthalpies.", "The states at the Fermi level are averaged over about 0.1 eV.", "A label such as Cl1 counts that element's sites, in the structure's order.", "The formation energy is relative to bcc Cs, V's fitted energy and Cl₂'s fitted energy.", "Our list of phases has no other structure of this formula, so none was compared.", "r²SCAN+U+rVV10 can choose the wrong magnetic order, or give one to a crystal that really has none."], "caution": "Some of these results are doubtful; see the notes after them.", "values": {"formation_energy_eV_per_atom": -1.48, "energy_above_hull_meV_per_atom": 93, "band_gap_eV": 0.0, "states_at_fermi_level_per_eV_per_atom": 0.64, "unenhanced_sommerfeld_coefficient_mJ_per_K2_per_mol_of_atoms": 1.52, "density_g_per_cm3": 2.49, "volume_Å3_per_atom": 31.41, "magnetic_order": "ferromagnetic", "kind_of_order_is_decided_in_this_method": false, "net_moment_μB_per_formula_unit": 3.0, "dimensions_of_bonding": 3, "is_polar": false, "nearest_neighbours_Å": {"V–Cl": 2.18, "Cs–Cl": 3.49}, "neighbours": {"Cs": "10 Cl (2 at 3.49, 4 at 3.59 and 4 at 3.80 Å) [4 more Cl at 4.45 Å]", "V": "4 Cl (3 at 2.18 and 1 at 2.19 Å) [VCl₄ tetrahedron, angles 105 to 112°]", "Cl1": "1 V at 2.19 Å and 1 Cs at 3.49 Å", "Cl2": "1 V at 2.18 Å and 2 Cs at 3.80 Å", "Cl3": "1 V at 2.18 Å and 1 Cs at 3.59 Å"}, "lowest_mixture_of_other_formulas": [{"formula": "Cs2VCl6", "space_group": "I4/mmm", "share_of_atoms": 0.409, "formation_energy_eV_per_atom": -1.831, "structure_is_from": "the Materials Project"}, {"formula": "VCl3", "space_group": "P-1", "share_of_atoms": 0.364, "formation_energy_eV_per_atom": -1.498, "structure_is_from": "the Materials Project"}, {"formula": "VCl4", "space_group": "P2/m", "share_of_atoms": 0.227, "formation_energy_eV_per_atom": -1.225, "structure_is_by_analogy": true}], "energy_above_that_mixture_meV_per_atom": 93}, "structure": {"cell": {"a": 12.486, "b": 6.818, "c": 8.746, "beta": 111.86}, "sites": [["Cs", "2a", 0, 0, 0], ["V", "4i", 0.2141, 0, 0.6894], ["Cl", "4i", 0.1647, 0, 0.422], ["Cl", "4i", 0.4023, 0, 0.8049], ["Cl", "8j", 0.1456, 0.2537, 0.7742]], "relaxed_in": "r²SCAN+U+rVV10 (U = 1 eV on V)", "before_relaxation": {"source": "a calculated one from the Alexandria database", "space_group": "C2/m", "cell": {"a": 13.496, "b": 7.216, "c": 8.895, "beta": 111.06}, "sites": [["Cs", "2a", 0, 0, 0], ["V", "4i", 0.2088, 0, 0.6944], ["Cl", "4i", 0.1667, 0, 0.433], ["Cl", "4i", 0.3817, 0, 0.8168], ["Cl", "8j", 0.1424, 0.2426, 0.7714]]}}, "notes_on_the_results": {"notes": ["The magnetic order is undecided, since the lowest states are too close to rank with confidence.", "Occupations of the d shells' natural orbitals, out of 1 for each spin, with U = 1 eV on V: V, majority 0.99, 0.67, 0.30, 0.29, 0.26 and minority 0.24, 0.23, 0.21, 0.13, 0.11.", "The electrons with a U may settle in several states, and this is the lowest that a search found in this cell.", "Its Fermi level lies about 0.1 eV below a gap of about 1.5 eV, with 1 hole between them for every 11 atoms.", "The crystal comes out as a metal with its U, which suits insulators: a U favours moments, and an order of charges or orbitals that would open a gap can be missed."]}, "run_times": {"relaxation_and_ground_state": ["The learned potential PET-OMat, first guess at the structure, which DFT may not use (11 atoms): 6 s on 4 vCPUs (Intel Xeon).", "r²SCAN+U+rVV10 single point, 5 runs (11 atoms): from 15 s (18 k-points, spin-polarised, light settings) to 24 s (30 k-points, spin-polarised) on 4 vCPUs (Intel Xeon), summing to 1.7 min.", "r²SCAN+U+rVV10 single point, 28 runs (spin-polarised): from 6 s (11 atoms, 60 k-points, light settings) to 65 s (22 atoms, 162 k-points) on 16 vCPUs, summing to 9.4 min.", "r²SCAN+U+rVV10 search for the lowest filling of the orbitals, 2 runs (11 atoms, spin-polarised, light settings): 42 s (12 k-points) and 1.7 min (8 k-points) on 4 vCPUs.", "r²SCAN+U+rVV10 relaxation, 2 runs (11 atoms, spin-polarised): 16 s (135 k-points, 2 steps) and 50 s (120 k-points, 7 steps) on 16 vCPUs (Intel Xeon).", "r²SCAN+U+rVV10 single point with band energies, 3 runs (11 atoms, 324 k-points, spin-polarised): from 35 s (bands at 15 k-points) to 49 s (bands at 216 k-points) on 16 vCPUs (Intel Xeon), summing to 2.1 min.", "Together these used 3.6 vCPU-hours."]}}